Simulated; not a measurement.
{"formula": "TaOI2Cl", "space_group": "C2/m", "property": "effective masses", "method": {"name": "r²SCAN+rVV10 without spin–orbit coupling or phonons, as the bare bands' conductivity masses, averaged over each edge's carriers at 300 K", "program": "The DFT code and BoltzTraP2 26.3.1"}, "notes": ["A carrier's mass is the harmonic mean over directions.", "The distance to the next band is the least at one k-point, among the states within 0.1 eV of the edge.", "Spin–orbit coupling on its heavy atoms can change the masses markedly.", "Coordinates of k are in the reciprocal axes of the conventional cell.", "The remaining notes are on the crystal's structure and ground state.", "The gap of a halide in r²SCAN+rVV10 is typically 25 to 35% too narrow, by our tests."], "caution": "Some of these results are doubtful; see the notes after them.", "structure": {"cell": {"a": 13.842, "b": 3.843, "c": 11.9, "beta": 116.6}, "sites": [["Ta", "4i", 0.1236, 0, 0.1997], ["O", "4i", 0.3862, 0, 0.8132], ["I", "4i", 0.0972, 0, 0.4071], ["I", "4i", 0.11, 0, 0.9489], ["Cl", "4i", 0.308, 0, 0.2789]], "relaxed_in": "r²SCAN+rVV10", "starting_structure": "a calculated one, made by putting other elements into a structure from the Materials Project or the Crystallography Open Database and relaxing it with the learned potential PET-OMat"}, "values": {"electron_mass_mₑ": 3.6, "electron_masses_by_direction_mₑ": {"at 4° from the normal to the ab plane": 2.1, "along b": 4.6, "at 4° from a": 6.9}, "electron_density_of_states_mass_mₑ": 5.7, "effective_density_of_conduction_states_at_300_K_per_cm3": 3.4e+20, "conduction_bottom_at": "near k = (1, 0.13, 0)", "distance_to_the_next_conduction_band_eV": 0.17, "hole_mass_mₑ": 1.0, "hole_masses_by_direction_mₑ": {"along b": 0.4, "at 14° from a": 2.8, "at 14° from the normal to the ab plane": 7.9}, "hole_density_of_states_mass_mₑ": 1.7, "effective_density_of_valence_states_at_300_K_per_cm3": 5.5e+19, "valence_top_at": "zone-boundary point k = (1, 0, 0)", "distance_to_the_next_valence_band_eV": 0.26}, "ground_state": {"method": "r²SCAN+rVV10", "program": "dft", "energy_above_hull_meV_per_atom": 11, "magnetic_order": "none"}, "notes_on_the_results": {"on_the_method": {"known_error": "We have no test on bands as narrow as its electrons', whose masses depend strongly on the functional, and whose real carriers often hop as small polarons, while in our tests the holes' masses of nine semiconductors were 13% off HSE06's."}}, "run_times": {"this_property": ["r²SCAN+rVV10 single point with band energies, 5 runs (10 atoms, 36 k-points): from 6 s (bands at 64 k-points) to 19 s (bands at 320 k-points) on 16 vCPUs (Intel Xeon), summing to 61 s.", "r²SCAN+rVV10 single point with band energies (10 atoms, 36 k-points, bands at 1 k-point): 9 s on 4 vCPUs (Intel Xeon).", "BoltzTraP2, band interpolation and Boltzmann transport (10 atoms, 6 bands, 561 irreducible k-points): 6 s on 4 vCPUs (AMD EPYC).", "Together these used 17 vCPU-minutes."]}}